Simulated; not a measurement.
{"formula": "BaSe2", "space_group": "C2/c", "property": "point defect", "of": {"defect": "P on Se's site"}, "method": {"name": "DD-RSH-CAM supercell at one k-point, with the atoms held where r²SCAN+rVV10 left them after a search in PBEsol, and corrected for its size", "program": "VASP 6.6.1, with our DFT code for the band gap and the permittivities, and pydefect 0.10.1 for the correction", "known_error": "Four deep acceptors' levels were 0.4 to 1.2 eV deeper than measured."}, "notes": ["Charges from +1 to −1 were calculated, in a supercell of 48 atoms whose images lie 9.9 Å apart. There, at one mean-value k-point, away from Γ, VASP relaxed nine defect structures with PBEsol, and then, with r²SCAN+rVV10, the best at each charge that the defect held. A relaxation stops, often at its first step in the second functional, once it is predicted to gain under 4 meV more in the first or 8 meV in the second, and that gain is counted. One that runs out of steps may have up to 50 meV left. The size correction (after Kumagai and Oba) uses a static permittivity of 8.4 to 13.5 by axis.", "Only the nearest neighbours are listed, so longer bonds may be left out."], "caution": "Some of these results are doubtful; see the notes after them.", "structure": {"cell": {"a": 9.775, "b": 4.915, "c": 9.314, "beta": 117.87}, "sites": [["Ba", "4e", 0, 0.1279, 0.25], ["Se", "8f", 0.1567, 0.3711, 0.0271]], "relaxed_in": "r²SCAN+rVV10", "starting_structure": "a measured one from the Crystallography Open Database"}, "values": {"host_band_gap_eV": 2.0, "stable_charges": [1, 0, -1], "transition_levels": [{"charges": "+1/0", "above_valence_band_eV": 0.36, "below_conduction_band_eV": 1.64}, {"charges": "0/-1", "above_valence_band_eV": 1.56, "below_conduction_band_eV": 0.44}]}, "ground_state": {"method": "r²SCAN+rVV10", "program": "our DFT code", "energy_above_hull_meV_per_atom": 11, "magnetic_order": "none"}, "notes_on_the_results": {"notes": ["VASP then ran DD-RSH-CAM on three of the defect's structures and on the perfect cell, with the atoms held. Those are the states that were stable in r²SCAN or might become so, and the hybrid hasn't tested any other charge. The valence-band top is the perfect cell's highest level, moved by r²SCAN's step from its k-point to the true top, and the gap of 2.0 eV is DD-RSH-CAM's by our DFT code. DD-RSH-CAM's share of exact exchange falls from 100% at short range to 15% at long range, which is the inverse of the crystal's electronic permittivity, and is half way between at 0.4 Å.", "As the Fermi level rises through the gap, the defect's charge goes from +1 to 0, then −1. (+1/0) lies 0.36 eV above the valence-band top and 1.64 eV below the conduction-band bottom. (0/−1) lies 1.56 eV above the valence-band top and 0.44 eV below the conduction-band bottom.", "Counting from the valence-band top, the study from r²SCAN+rVV10's energies, in HSE06's gap of 1.6 eV, has (+1/0) at 0.14 eV; (0/−1) at 1.23 eV. That puts (+1/0) 1.50 eV and (0/−1) 0.41 eV below HSE06's conduction-band bottom.", "At a charge of −1, it has 2 Se at 2.31 to 2.35 Å, where Se had 1 Se at 2.42 Å, and lies 0.6 Å off the site, and one Se atom has moved 0.9 Å towards the defect's site. At a charge of 0, with one unpaired electron and 56% of the atoms' spin on one P, it has 2 Se at 2.24 Å, where Se had 1 Se at 2.42 Å, and lies 0.8 Å off the site, and one Se atom has moved 1.1 Å towards the defect's site. At a charge of +1, it has 2 Se at 2.22 Å, where Se had 1 Se at 2.42 Å, and lies 1.1 Å off the site, and 2 Se atoms have moved 0.9 to 1.1 Å towards the defect's site.", "At a charge of +1, DD-RSH-CAM leaves a force of 1.0 eV/Å, net of any in the perfect cell, on an atom, so that state might gain up to some tenths of an eV by relaxing.", "The remaining notes are on the crystal's structure and ground state.", "At its size, the gap in r²SCAN+rVV10 is typically 20 to 40% too narrow, by our tests, and can be under half the real one."]}, "run_times": {"this_property": ["Our DFT code, r²SCAN DFPT permittivity and Born charges with their ground state (6 atoms, 120 k-points, 800-point k-mesh for the density and further k-points of its own for the field's response): 1.8 min on 16 vCPUs (AMD EPYC).", "Our DFT code, RPA@r²SCAN dielectric matrix at one q-point with its ground state (6 atoms, 3 k-points, 825 empty bands, 150 eV screening cutoff): 14 s on 16 vCPUs (AMD EPYC).", "Our DFT code, DD-RSH-CAM single point (6 atoms, 81 k-points): 60 s on 16 vCPUs (AMD EPYC).", "Our DFT code, DD-RSH-CAM's screened stand-in single point with band energies (6 atoms, 81 k-points, bands at 7 k-points): 2.0 min on 16 vCPUs (AMD EPYC).", "Our DFT code, r²SCAN single point, 2 runs (6 atoms): 7 s (60 k-points) and 14 s (240 k-points) on 4 vCPUs (AMD EPYC).", "Our DFT code, r²SCAN single point with band energies, 5 runs (6 atoms): from 6 s (60 k-points, bands at 15 k-points) to 15 s (60 k-points, bands at 103 k-points) on 4 vCPUs (AMD EPYC), summing to 53 s.", "Our DFT code, HSE06 single point with band energies (6 atoms, 81 k-points, bands at 7 k-points): 2.0 min on 16 vCPUs (AMD EPYC).", "Our DFT code, r²SCAN DFPT Γ-point phonons, permittivity and Born charges with their ground state (6 atoms, 120 k-points, 800-point k-mesh for the density and further k-points of its own for the field's response): 2.3 min on 16 vCPUs (AMD EPYC).", "pydefect, finite-size charge corrections, 10 runs: 2 to 3 s each on 4 vCPUs, summing to 24 s.", "Its runs, timed or not, include those on the perfect crystal, and the semilocal search for the defect's structures."]}}